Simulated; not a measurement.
{"formula": "Ni2IrPdSi2", "space_group": "P4mm", "property": "optical response and colour of a metal", "method": {"name": "r²SCAN", "program": "dft", "known_error": "In our tests on 21 metals, its reflectance near 633 nm missed the measured one by 4 percentage points in the median, but by 19 to 28 in copper, TiN and AuAl₂, and in an earlier test by 38 in VN."}, "notes": ["The spectrum is that of independent particles, without local fields or spin–orbit coupling. The free electrons' damping isn't calculated, but taken as 0.1 eV. The transitions between bands are smeared by 0.1 eV, and their lifetimes, which would smooth peaks and dips, are left out.", "A reflectance is a flat surface's at normal incidence, and the colour is that of its mirror reflection in daylight. They and ε are means over polarisations. The film is free-standing and has that mean ε, and the sunlight is AM1.5G. The sphere is far smaller than the wavelength, and a value for a range is a mean over photon energy.", "The lowest plasmon is taken as the first energy at which ε₁ rises through zero with an ε₂ under 2, or under 5 if that zero is sharp. The strongest peak of energy loss can lie far higher. Over 8 eV ε₁ often grazes zero, so the plasmon can be many eV wide, and another zero could have counted. Its energy hasn't been tested against measurement."], "values": {"unscreened_plasma_energy_of_free_electrons_eV": 3.67, "least_unscreened_plasma_energy_over_polarisations_eV": 3.3, "polarisation_of_plasmon_and_onset": "across c", "lowest_plasmon_eV": 19.25, "interband_onset_eV": null, "reflectance_percent": {"450 nm": 49, "550 nm": 49, "633 nm": 51, "650 nm": 52}, "permittivity_at_633_nm": {"ε1": 5.3, "ε2": 21}, "interband_ε2": {"0.5 eV": 12, "0.75 eV": 19, "1 eV": 15, "1.25 eV": 19, "1.5 eV": 28, "2 eV": 20, "3 eV": 15, "5 eV": 10}, "colour_CIELAB": {"L*": 76, "a*": 1, "b*": 1, "C*": 2}, "sunlight_absorbed_by_an_opaque_piece_percent": 49, "daylight_through_a_10_nm_film_percent": 25, "width_of_hyperbolic_range_eV": 0.0, "absorption_of_a_small_sphere_in_water_um2_per_um3": {"400 to 700 nm": 13, "700 to 1350 nm": 3.9}, "mean_interband_ε2_from_800_to_2500_nm": 19}, "structure": {"cell": {"a": 3.497, "c": 6.052}, "sites": [["Ni", "2c", 0.5, 0, 0], ["Ir", "1a", 0, 0, 0.3596], ["Pd", "1b", 0.5, 0.5, 0.6378], ["Si", "1a", 0, 0, 0.7519], ["Si", "1b", 0.5, 0.5, 0.248]], "relaxed_in": "r²SCAN", "starting_structure": "a calculated one from the Open Quantum Materials Database"}, "ground_state": {"method": "r²SCAN", "program": "dft", "energy_above_hull_meV_per_atom": 18, "magnetic_order": "none"}, "notes_on_the_results": {"notes": ["The DFT code found the electrons' ground state again for the spectrum, with its own PAW datasets, at the structure that an earlier build had relaxed. The spectrum's ε₁ includes, at each photon energy, the part from the empty bands above those that are summed, and from the atoms' cores where their datasets allow that.", "The free electrons' plasma energy is 3.67 eV (3.8 across c and 3.3 along c). The plasmon is given for light polarised across c, where the crystal conducts best. That polarisation's ε₁ first rises through zero at 0.80 eV, but with an ε₂ of 17 that is too damped to count as a plasmon. The lowest zero that is sharp, or has little loss, is the plasmon at 19.25 eV.", "Up to 8 eV, the mean ε₂ of the transitions between bands has local peaks of 29 at 1.6 eV and 11 at 4.8 eV. For light polarised across c, the ε₂ of the transitions between bands is already over 1 at 0.3 eV, the lowest energy that is looked at, so no onset is given. A clear window, in which it stays under 1 just above the plasmon, is looked for only where the plasmon lies under 5 eV.", "At 633 nm, by axis, ε is 8.5 + 18i across c and −1.3 + 26i along c. Depending on the polarisation, it reflects 47% across c and 59% along c, a contrast of 12 points.", "The absorption of a small sphere of it in water has no strong, clear peak between 0.5 and 5 eV, but rises to 44 μm² per μm³ by 5 eV. The sphere's plasmon needs ε₁ near −3.5 and a small ε₂.", "From 1.62 eV to 3.20 eV, ε₁ is negative for one polarisation and positive for another, and that is the widest of several such stretches. But to count as hyperbolic it has to be larger in size than ε₂ in both, and no such range is 0.05 eV wide. Within that stretch it comes nearest at 2.20 eV, where ε is 8.7 + 16i across c and −4.4 + 20i along c.", "ε₁ only grazes zero at the plasmon of 19.25 eV, so a small change in ε₁ would remove that crossing. At energies just above the plasmon it stays under 0.02, and it turns negative again at 19.43 eV. Its widest positive stretch after that is from 20.09 eV to the spectrum's end, at 24.00 eV."]}, "run_times": {"this_property": ["r²SCAN single point with independent-particle optics (6 atoms, 810 k-points, 46 empty bands, k·p interpolation between 405 of the k-points): 2.6 min on 16 vCPUs (Intel Xeon)."]}}